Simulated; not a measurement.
{"subject": "Diffusion of one Rh adatom at a B step (with a triangular microfacet), with In in every second site of its edge, of Rh(111)", "series": ["Rh adatoms at a B step (with a triangular microfacet) of Rh(111), with a solute in its edge, in which the solute changes"], "substrate": "The cell has In₂Rh₉₄ and one adatom, in 10.69 × 12.54 Å at 90°, and is 24.7 Å high. It was cut from the fcc crystal (a = 3.780 Å in PBEsol), with close-packed rows along x, and its lowest 48 atoms are held. The slab is the vicinal (3 3 2) face, whose straight steps have no kinks and lie only five or six rows apart. The added element's arrangement is a chosen model, and wasn't compared with others, such as mixed, clustered or misfitted ones. The clean slab was relaxed in each semilocal method, also from one random shake, which found nothing lower by over 0.02 eV. No other reconstruction was tried, whatever the real face does.", "method": {"PBEsol": "Plane-wave PAW in the DFT code, with a cutoff of 420 eV (the middle of a smooth one), 3 × 3 k-points centred on Γ, Gaussian smearing of 0.15 eV extrapolated to zero, and a dipole correction. Spin is collinear, with a free moment. Each site and saddle is converged to 0.03 eV/Å on DFT's own forces, and each saddle's DFT curvature along its path is negative or nearly zero, unless a doubt says otherwise. Forces had an SCF tolerance of 1e-6 eV an atom, which is looser than the default. Each energy had the default, and the program's search for lower electronic states. In a magnetic slab that search keeps the order of the slab's moments.", "r²SCAN+rVV10": "Converged in the same way at its own lattice constant (+0.2%), with a cutoff of 450 eV. PBEsol's points didn't give its barriers, so it had a search of its own, from those paths.", "RPBE": "Converged in the same way at its own lattice constant (+1.9%), with a cutoff of 420 eV. Its points began at PBEsol's, and it had no search of its own for other sites or paths.", "search": "The learned potential PET-MAD-S v1.6.0, corrected to this case's 46 PBEsol points, proposed the structures. From 26 unlike places it found 7 sites and traced 7 paths between sites, and 6 exchanges with one surface atom, of which DFT followed the lowest if it came within about 0.6 eV of the hops. Every energy here is DFT's, but which sites a saddle joins, and the stability of each point in other directions, rest on that corrected potential.", "left_out": "The energies have no zero-point or thermal part, and no spin–orbit coupling. The cell is neutral, and the surface has no defects but those named."}, "known_errors": ["Against 5 measured barriers along steps, r²SCAN+rVV10's median error is 35% (0.27 eV), and against 10 measured Ehrlich–Schwoebel barriers it is 0.15 eV (120% of their mean size), with 0.68 eV the worst. PBEsol's are 39% and 136%, and RPBE's 30% and 98%. Always guessing the median measured value would err by 18% and 0.05 eV (44%), so both miss our marks. It was noticed afterwards that one measured descent probably counts from a trap at the step's brink. Counted so, r²SCAN+rVV10's median error falls to 0.10 eV (85%), which still misses. Real steps have kinks, at which descent can be easier. On flat faces, mostly of metals, r²SCAN+rVV10's barriers have a median error of 26% against 87 measurements, which misses our mark of 20%.", "Against 26 measured adsorption energies of metal atoms, nearly all on metals, r²SCAN+rVV10's median error is 26% (0.53 eV; always guessing the measured median gives 15%), and it binds too strongly in 21. That misses our mark of 10%.", "A harder search from other starts, begun on another potential, was made for 7 random cases of this sort (1 slower one had not ended, and may do worse). It changed none of 27 barriers by over 0.03 eV, and 1 more had a value in only one of the searches. Rearranged structures are only met by chance, and it met one over 0.1 eV below the usual search's lowest in none of those cases.", "In 4 random cases at steps, one more layer with a finer k-mesh and more vacuum changed barriers by a mean of 0.02 eV (4% of their mean size) and at most 0.05 eV, and adsorption energies by a mean of 0.01 eV (1% or less of their mean size) and at most 0.01 eV. It changed one case's Ehrlich–Schwoebel barriers by more, from +0.09 to -0.06 eV by a hop, and from -0.07 to -0.16 by exchange. Wider terraces weren't tried. "], "meanings": "An adsorption energy is from the clean slab and the free atom, and is negative where the atom binds. The terrace's hop runs along the step, between the first and second rows behind the edge's own. A barrier for descending counts from the lowest site at the brink, or from the terrace's if the brink has none. An Ehrlich–Schwoebel barrier is the descent's saddle less that of the terrace's hop. In an exchange the adatom takes the place of an atom of the edge, and pushes it out to the step's foot. Exchange on the terrace and along the foot isn't covered, though on some (100) faces it is the terrace's easier move.", "doubts": ["Some of these results are doubtful; see the notes after them."], "energies_eV": {"barrier for hopping on the terrace": {"PBEsol": 0.212, "r²SCAN+rVV10": 0.199, "RPBE": 0.19}, "barrier for hopping along the step's foot": {"PBEsol": 0.722, "r²SCAN+rVV10": 0.705, "RPBE": 0.624}, "barrier for descending by a hop": {"PBEsol": 1.052, "r²SCAN+rVV10": 0.925, "RPBE": 0.795}, "Ehrlich–Schwoebel barrier, by a hop": {"PBEsol": 0.861, "r²SCAN+rVV10": 0.819, "RPBE": 0.636}, "barrier for descending by exchange": {"PBEsol": 0.248, "r²SCAN+rVV10": 0.225, "RPBE": 0.197}, "Ehrlich–Schwoebel barrier, by exchange": {"PBEsol": 0.058, "r²SCAN+rVV10": 0.119, "RPBE": 0.038}, "energy at the step's foot, from the terrace": {"PBEsol": -0.976, "r²SCAN+rVV10": -0.877, "RPBE": -0.739}, "adsorption energy at the step's foot": {"PBEsol": -5.893, "r²SCAN+rVV10": -5.035, "RPBE": -4.359}, "adsorption energy in the rearranged structure": {"PBEsol": -6.481}}, "agreement_between_methods": ["The barrier for hopping along the step's foot spans 0.098 eV among these 3 methods, or 14% of their mean size.", "The adsorption energy at the step's foot spans 1.534 eV among these 3 methods, or 30% of their mean size.", "Of descent by a hop and descent by exchange, descent by exchange is lower in PBEsol, r²SCAN+rVV10 and RPBE.", "They agree on the sign of each energy that more than one of them gives."], "rates_per_second": {"about": "At 25, 100, 250 and 400 °C, for crossing one copy of that saddle from the site that its barrier counts from, by transition-state theory with no tunnelling or recrossing. Every method takes PBEsol's prefactors, which treat the adatom alone, on a held slab, as a quantum harmonic oscillator. The prefactors haven't been checked against measurements, and an error of 0.1 eV in a barrier changes a rate 49-fold at 25 °C and 5.6-fold at 400 °C.", "hopping on the terrace": {"prefactor": "2.2e12, 2.2e12, 2.2e12, 2.2e12 (assumed to be that for hopping along the step's foot, so these rates may be tenfold off or more)", "PBEsol": "5.7e8, 3.0e9, 2.0e10, 5.7e10", "r²SCAN+rVV10": "9.5e8, 4.5e9, 2.7e10, 7.1e10", "RPBE": "1.4e9, 6.0e9, 3.2e10, 8.3e10", "fastest_over_slowest": "2.4, 2, 1.6, 1.5"}, "hopping along the step's foot": {"prefactor": "2.2e12, 2.2e12, 2.2e12, 2.2e12 (from vibrations of 2.5, 3.8 and 5.2 THz at the site, and 4.1 and 5.5 THz across the saddle)", "PBEsol": "1.4e0, 3.9e2, 2.4e5, 8.6e6", "r²SCAN+rVV10": "2.7e0, 6.6e2, 3.6e5, 1.2e7", "RPBE": "6.2e1, 8.2e3, 2.1e6, 4.7e7", "fastest_over_slowest": "45, 21, 8.8, 5.4"}, "descending by a hop": {"prefactor": "1.8e12, 1.8e12, 1.8e12, 1.8e12 (from vibrations of 2.1, 3.0 and 6.0 THz at the site, and 3.7 and 5.8 THz across the saddle)", "PBEsol": "3.0e-6, 1.1e-2, 1.3e2, 2.4e4", "r²SCAN+rVV10": "4.2e-4, 5.8e-1, 2.2e3, 2.1e5", "RPBE": "6.6e-2, 3.3e1, 3.9e4, 2.0e6", "fastest_over_slowest": "2.2e4, 3.0e3, 3.0e2, 84"}, "descending by exchange": {"prefactor": "2.2e12, 2.2e12, 2.2e12, 2.2e12 (assumed to be that for hopping along the step's foot, so these rates may be tenfold off or more)", "PBEsol": "1.4e8, 9.8e8, 9.0e9, 3.1e10", "r²SCAN+rVV10": "3.5e8, 2.0e9, 1.5e10, 4.5e10", "RPBE": "1.0e9, 4.8e9, 2.8e10, 7.4e10", "fastest_over_slowest": "7.3, 4.9, 3.1, 2.4"}}, "sites_and_saddles_in_PBEsol": {"terrace site": {"nearest_neighbours_A": "1 Rh at 2.45, 2 Rh at 2.46", "distance_beyond_the_edge's_row_A": -3.06, "height_over_the_edge's_row_A": 1.96, "most_displaced_atom_of_the_slab": "Rh, by 0.07 Å", "adatom's_Bader_charge_e": -0.01, "adatom's_Hirshfeld_moment_muB": 0.0, "change_in_the_work_function_eV": -0.3, "atoms_around_the_adatom_A": "Rh 0.00 0.00 0.00; Rh 0.00 -1.20 -2.13; Rh -1.38 1.10 -1.72; Rh 1.38 1.10 -1.72; Rh -2.68 -1.16 -2.15; Rh 2.68 -1.16 -2.15; In 0.00 3.48 -1.11"}, "saddle on the terrace": {"energy_over_the_terrace_site_eV": 0.212, "nearest_neighbours_A": "1 Rh at 2.39, 1 Rh at 2.40, 1 Rh at 2.84", "distance_beyond_the_edge's_row_A": -3.38, "height_over_the_edge's_row_A": 1.93, "most_displaced_atom_of_the_slab": "Rh, by 0.13 Å", "adatom's_Bader_charge_e": 0.0, "adatom's_Hirshfeld_moment_muB": 0.25, "cell's_moment_muB": 0.46, "change_in_the_work_function_eV": -0.28, "adatom's_rough_share_of_the_motion_along_the_path": 0.95, "atoms_around_the_adatom_A": "Rh 0.00 0.00 0.00; Rh 0.68 -0.92 -2.10; Rh -0.76 1.51 -1.71; Rh 1.89 1.36 -1.63; Rh -2.02 -0.82 -2.02; Rh 0.61 3.69 -1.30; Rh 3.31 -0.83 -2.08; Rh -0.72 -3.12 -2.48; Rh -3.43 1.40 -1.70; Rh -0.73 0.29 -4.07"}, "site at the brink": {"energy_over_the_terrace_site_eV": 0.022, "nearest_neighbours_A": "2 Rh at 2.43, 1 Rh at 2.55", "distance_beyond_the_edge's_row_A": -1.72, "height_over_the_edge's_row_A": 1.95, "most_displaced_atom_of_the_slab": "Rh, by 0.08 Å", "adatom's_Bader_charge_e": -0.03, "adatom's_Hirshfeld_moment_muB": 0.0, "change_in_the_work_function_eV": -0.29, "atoms_around_the_adatom_A": "Rh 0.00 0.00 0.00; Rh -1.39 -0.25 -1.97; Rh 1.39 -0.25 -1.97; Rh 0.00 1.99 -1.60; Rh 0.00 -2.48 -2.36; In -2.68 2.17 -1.32; In 2.68 2.17 -1.32; Rh 0.00 0.97 -3.98"}, "saddle of the descent by a hop": {"energy_over_the_terrace_site_eV": 1.074, "nearest_neighbours_A": "1 Rh at 2.29, 1 In at 2.54", "distance_beyond_the_edge's_row_A": 1.11, "height_over_the_edge's_row_A": 1.76, "most_displaced_atom_of_the_slab": "In, by 0.14 Å", "adatom's_Bader_charge_e": -0.14, "adatom's_Hirshfeld_moment_muB": 0.16, "cell's_moment_muB": 0.21, "change_in_the_work_function_eV": -0.23, "adatom's_rough_share_of_the_motion_along_the_path": 0.99, "atoms_around_the_adatom_A": "Rh 0.00 0.00 0.00; Rh -0.95 -0.79 -1.93; In 1.90 -0.64 -1.57; Rh 0.44 -3.04 -2.29; Rh 0.45 0.44 -3.83; In -3.56 -0.68 -1.62"}, "saddle of the descent by exchange": {"energy_over_the_terrace_site_eV": 0.27, "nearest_neighbours_A": "1 Rh at 2.41, 1 Rh at 2.42, 1 In at 2.80", "distance_beyond_the_edge's_row_A": -1.05, "height_over_the_edge's_row_A": 1.99, "most_displaced_atom_of_the_slab": "In, by 0.13 Å", "adatom's_Bader_charge_e": -0.11, "adatom's_Hirshfeld_moment_muB": 0.0, "change_in_the_work_function_eV": -0.25, "adatom's_rough_share_of_the_motion_along_the_path": 0.93, "atoms_around_the_adatom_A": "Rh 0.00 0.00 0.00; Rh -0.64 -0.91 -2.14; Rh 0.75 1.43 -1.81; In -1.95 1.47 -1.36; Rh 2.02 -0.88 -2.11; In 3.41 1.48 -1.48; Rh -3.32 -0.90 -2.15; Rh 0.73 -3.14 -2.53"}, "site at the step's foot": {"energy_over_the_terrace_site_eV": -0.976, "nearest_neighbours_A": "1 Rh at 2.50, 2 Rh at 2.54, 1 Rh at 2.67, 1 In at 2.73", "distance_beyond_the_edge's_row_A": 2.33, "height_over_the_edge's_row_A": -0.07, "most_displaced_atom_of_the_slab": "In, by 0.11 Å", "adatom's_Bader_charge_e": -0.1, "adatom's_Hirshfeld_moment_muB": 0.0, "change_in_the_work_function_eV": -0.05, "atoms_around_the_adatom_A": "Rh 0.00 0.00 0.00; Rh -1.14 1.20 -1.87; Rh -1.09 -2.27 -0.34; Rh 0.22 -1.10 -2.28; Rh 1.55 1.16 -1.84; In 1.62 -2.19 0.02; Rh -2.46 -1.08 -2.26; Rh 0.21 3.46 -1.48; Rh 2.92 -1.09 -2.26"}, "saddle along the step's foot": {"energy_over_the_terrace_site_eV": -0.253, "nearest_neighbours_A": "1 Rh at 2.49, 2 Rh at 2.54, 1 In at 2.57", "distance_beyond_the_edge's_row_A": 1.74, "height_over_the_edge's_row_A": -0.16, "most_displaced_atom_of_the_slab": "In, by 1.11 Å, with its neighbours 1 Rh at 2.57, 2 Rh at 2.65, 2 Rh at 2.82 Å", "adatom's_Bader_charge_e": -0.14, "adatom's_Hirshfeld_moment_muB": 0.0, "change_in_the_work_function_eV": -0.12, "adatom's_rough_share_of_the_motion_along_the_path": 0.8, "atoms_around_the_adatom_A": "Rh 0.00 0.00 0.00; Rh 0.00 1.80 -1.72; Rh -1.35 -0.53 -2.09; Rh 1.35 -0.53 -2.09; In 0.00 -2.38 0.97; Rh -2.51 -1.72 -0.13; Rh 2.51 -1.72 -0.13; Rh -2.68 1.76 -1.69; Rh 2.68 1.76 -1.69; Rh 0.00 -2.83 -2.47; Rh 0.00 0.59 -4.11"}, "rearranged structure": {"energy_over_the_terrace_site_eV": -1.564, "nearest_neighbours_A": "1 Rh at 2.58, 1 Rh at 2.61, 2 Rh at 2.63, 2 Rh at 2.64, 1 Rh at 2.67, 1 In at 2.79", "distance_beyond_the_edge's_row_A": -0.03, "height_over_the_edge's_row_A": 0.0, "most_displaced_atom_of_the_slab": "In, by 2.63 Å, with its neighbours 3 Rh at 2.74, 1 Rh at 2.75, 1 Rh at 2.79 Å", "adatom's_Bader_charge_e": -0.13, "adatom's_Hirshfeld_moment_muB": 0.0, "change_in_the_work_function_eV": -0.03, "atoms_around_the_adatom_A": "Rh 0.00 0.00 0.00; Rh -0.01 -1.06 -2.36; Rh 2.61 0.00 -0.01; Rh -1.35 -2.22 -0.37; Rh 1.33 -2.23 -0.37; Rh 1.34 1.26 -1.89; Rh -2.64 0.00 0.02; Rh -1.35 1.23 -1.94; In -1.36 2.38 0.55; Rh 2.67 -1.05 -2.34; Rh -2.69 -1.05 -2.34; Rh 0.00 3.53 -1.53"}}, "clean_surface": {"work_function_eV": {"PBEsol": 4.95, "r²SCAN+rVV10": 4.92, "RPBE": 4.64}, "largest_Hirshfeld_moment_of_an_atom_muB": {"PBEsol": 0.0, "r²SCAN+rVV10": 0.77, "RPBE": 0.0}}, "free_atom": {"moment_muB": {"PBEsol": 3.0, "r²SCAN+rVV10": 3.0, "RPBE": 3.0}}, "notes_on_the_results": {"doubts": ["The search met a structure in which the atom has gone beneath the surface, or displaced or reacted with its atoms, and which is 0.59 eV lower in PBEsol and 0.48 eV lower in r²SCAN+rVV10. So any barriers are those of a metastable adatom. In PBEsol that structure is the exchange's end.", "The clean slab is magnetic in r²SCAN+rVV10 (up to 0.77 μB on an atom), but not in PBEsol and RPBE. That magnetism may be an error of the functional, which its values then carry."]}, "run_times": ["r²SCAN+rVV10 relaxation of a bulk metal in the DFT code (1 atoms): 9 s on 8 vCPUs (AMD EPYC).", "r²SCAN+rVV10 relaxation of a clean slab (96 atoms): 4,716 s on 16 vCPUs (AMD EPYC).", "PBEsol relaxation of a bulk metal in the DFT code (1 atoms): 8 s on 8 vCPUs (AMD EPYC).", "PBEsol relaxation of a clean slab, 2 runs (96 atoms): 511 to 634 s each on 16 vCPUs (AMD EPYC, Intel Xeon).", "search for sites and paths on the learned potential PET-MAD-S v1.6.0 (97 atoms): 1,141 s on 8 vCPUs (AMD EPYC).", "PBEsol single points that steer the search in the DFT code, 10 runs (97 atoms): 186 to 832 s each on 16 vCPUs (AMD EPYC, Intel Xeon).", "search for sites and paths on the learned potential PET-MAD-S v1.6.0, corrected to the DFT points so far, 13 runs (97 atoms): 330 to 1,534 s each on 8 vCPUs (AMD EPYC, Intel Xeon).", "PBEsol points that settle a minimum, and its search for lower states, in the DFT code, 5 runs (97 atoms): 865 to 1,326 s each on 16 vCPUs (Intel Xeon).", "PBEsol points that settle a saddle, and its search for lower states, in the DFT code, 5 runs (97 atoms): 638 to 2,298 s each on 16 vCPUs (AMD EPYC, Intel Xeon).", "PBEsol single point of a clean slab, with the search for lower states, in the DFT code (96 atoms): 1,088 s on 16 vCPUs (Intel Xeon).", "PBEsol states of a free atom in the DFT code (1 atoms): 15 s on 8 vCPUs (AMD EPYC).", "PBEsol single points for the adatom's vibrations in the DFT code, 6 runs (97 atoms): 220 to 3,012 s each on 16 vCPUs (AMD EPYC, Intel Xeon).", "r²SCAN+rVV10 single point of a clean slab, with the search for lower states, in the DFT code (96 atoms): 873 s on 16 vCPUs (AMD EPYC).", "r²SCAN+rVV10 states of a free atom in the DFT code (1 atoms): 35 s on 8 vCPUs (AMD EPYC).", "r²SCAN+rVV10 points that settle a minimum, and its search for lower states, in the DFT code, 3 runs (97 atoms): 658 to 892 s each on 32 vCPUs (AMD EPYC).", "r²SCAN+rVV10 points that settle a saddle, and its search for lower states, in the DFT code, 5 runs (97 atoms): 676 to 1,909 s each on 32 vCPUs (AMD EPYC, Intel Xeon).", "RPBE relaxation of a bulk metal in the DFT code (1 atoms): 8 s on 8 vCPUs (AMD EPYC).", "RPBE relaxation of a clean slab, 2 runs (96 atoms): 421 to 508 s each on 16 vCPUs (AMD EPYC, Intel Xeon).", "RPBE single point of a clean slab, with the search for lower states, in the DFT code (96 atoms): 405 s on 16 vCPUs (AMD EPYC).", "RPBE states of a free atom in the DFT code (1 atoms): 13 s on 8 vCPUs (AMD EPYC).", "RPBE points that settle a minimum, and its search for lower states, in the DFT code, 3 runs (97 atoms): 553 to 954 s each on 16 vCPUs (AMD EPYC, Intel Xeon).", "RPBE points that settle a saddle, and its search for lower states, in the DFT code, 5 runs (97 atoms): 661 to 1,185 s each on 16 vCPUs (AMD EPYC, Intel Xeon).", "PBEsol points that settle a saddle, and its search for lower states, in the DFT code (97 atoms): 49 s on one H100.", "r²SCAN+rVV10 points that settle a saddle, and its search for lower states, in the DFT code, 2 runs (97 atoms): 85 to 130 s each on one H100.", "r²SCAN+rVV10 single points that steer the search in the DFT code, 5 runs (97 atoms): 32 to 61 s each on one H100.", "r²SCAN+rVV10 points that settle a minimum, and its search for lower states, in the DFT code (97 atoms): 80 s on one H100.", "RPBE points that settle a saddle, and its search for lower states, in the DFT code (97 atoms): 51 s on one H100.", "RPBE points that settle a minimum, and its search for lower states, in the DFT code, 2 runs (97 atoms): 45 to 53 s each on one H100."]}